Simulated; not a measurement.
{"molecule": "AsH(NHMe)2", "what": "How bis(methylamino)arsine ionises, takes up an electron and breaks into ions, in the gas", "formula": "C2H9AsN2", "ligands": {"NHMe": "methylamido"}, "about": "Each species is calculated as one molecule in vacuum, in its lowest form found. Molecules are chosen to fill series, and some have never been made.", "series": ["The ions of MH(NHMe)2, in the gas", "The ions of AsHX2, in the gas", "The ions of AsH₃₋ₙ(NHMe)ₙ, in the gas", "Ions by the loss of H from MH(NHMe)2, in the gas", "Ions by the loss of H from AsHX2, in the gas", "Ions by the loss of H from AsH₃₋ₙ(NHMe)ₙ, in the gas", "Ions by the loss of NHMe from MH(NHMe)2, in the gas", "Ions by the loss of X from AsHX2, in the gas", "Ions by the loss of NHMe from AsH₃₋ₙ(NHMe)ₙ, in the gas"], "method": {"program": "PySCF 2.15.1, with density fitting. Our own code converges most of its orbitals, by direct minimisation, moves the atoms, and does some of its sums in a faster order.", "structures": "Relaxed in ωB97X-D3(BJ) and def2-TZVP (def2-SVP on C and H past 12 atoms), with core potentials beyond Kr, and with diffuse s and p functions for an anion. Differences of its forces gave the harmonic vibrations. Hirshfeld's charges and spins rest on spherical, spin-restricted Hartree–Fock atoms in their ground configurations, with fractional fillings.", "search": "A neutral's shapes, conformers and spins were searched with the learned potential OrbMol-v2, and then with DFT. Each ion was relaxed in its likely spins, first in def2-SVP, from the neutral's structure, from forms that the potential proposed and, with up to 8 atoms, from stretched and bent ones. It's the lowest form that any start reached, even if its bonds changed. Other isomers weren't searched for, and may lie lower.", "energies": "Differences of single points on those structures, with all electrons and scalar relativity (X2C), in x2c-TZVPPall with diffuse s, p and d functions (on H, x2c-TZVPall with a diffuse s). Each electronic state is the lowest found in ωB97X-D3(BJ), and the other methods start from it. Open shells are unrestricted, and so is a singlet where that was found to lower it. The main method is ωB97M-V, whose VV10 term is added after convergence, and B2GP-PLYP is a double hybrid. Each species has the spin that is lowest in ωB97M-V, unless all three other functionals put another lower. PBE0, and r²SCAN more so, tend to spread a hole or an extra electron too widely, which makes such ions too stable. An anion counts only if it holds its electron, in ωB97M-V and at its own structure, since the energy of one that doesn't depends on the basis.", "CCSD(T)": "On BHandHLYP's determinant of the same state, in x2c-QZVPPall with diffuse s to f functions (on H, x2c-TZVPPall with diffuse s and p). The empty orbitals are cut to the natural ones with fillings over about 10⁻⁴, and MP2 adds the rest. The valence is correlated, with the outer core of groups 1 to 12 and the filled d shell of groups 13 and 14. It isn't extrapolated to a complete basis.", "shared_terms": "Every method's value includes the same spin–orbit shift, from two-component X2C with Boettger's screening, in a split-valence basis, with 30% exact and 70% non-collinear Slater exchange, whose spin part is scaled where a transition metal's spin would otherwise change. In tests that scaling itself lowered a state by up to 0.14 eV (2% of an ionisation energy), and which states had it isn't recorded. The shift can also miss much of a degenerate level's lowering, which matters most in small radicals of heavy metals. Adiabatic values and thresholds are for 0 K, with the same unscaled zero-point energies. Vertical ones have none. An affinity is positive where the anion lies below the neutral.", "neutrals_whose_search_was_refined_in_PBE0-D3(BJ)_in_dft": ["AsH(NHMe)2", "As(NHMe)2", "NHMe"]}, "checks_against_measurements": ["On 58 measured vertical ionisation energies of main-group molecules (all closed-shell, and mostly halides, hydrides and organics), ωB97M-V is off by a mean of 0.14 eV (1.3%), which passes the limit of 3% that was set beforehand, as do its trends. It had no case like this one, so this counts as unchecked.", "On 34 measured adiabatic ionisation energies of main-group molecules (mostly small hydrides, halides and alkyls, and none of Ga, In, Sn or Zn), ωB97M-V is off by a mean of 0.16 eV (1.6%), which passes the limit of 3% that was set beforehand, as do its trends. It had no case like this one, so this counts as unchecked.", "On 16 measured thresholds of dissociative ionisation (of halomethanes, three hydrides and three carbonyls), ωB97M-V is off by a mean of 0.25 eV (2.1%), which passes the limit of 3% that was set beforehand, as do its trends. It had no case like this one, so this counts as unchecked.", "Vertical affinities and the other thresholds have no check of their own."], "check_of_the_search": "120 of these molecules, of up to 25 atoms, were drawn at random and calculated again from other starts, with twice the search. Of 63 main-group ones, 59 kept their ionisation energies and adiabatic affinity within 0.05 eV (about 0.5% of an ionisation energy), and in 1 a value changed by over 0.2 eV or only one search found the ion. Of 57 with a transition metal, 54 kept their ionisation energies and adiabatic affinity within 0.05 eV (about 0.5% of an ionisation energy), and in none a value changed by over 0.2 eV or only one search found the ion.", "check_in_a_second_code": "Psi4 1.11 repeated ωB97M-V's single points for 56 small molecules drawn at random, from its own first guess and with no search for the electronic state. Of 99 adiabatic ionisation energies and affinities, 88 agree within 0.02 eV (about 0.2% of an ionisation energy, or 1% of an affinity), and 9 differ by over 0.1 eV. In 8 of those Psi4's total energies are the higher, as they would be if it stopped in a higher state. The median difference is 0.3 meV. ", "ionisation": {"vertical_ionisation_energy": {"eV": {"ωB97M-V": 8.59, "PBE0-D3(BJ)": 8.27, "r²SCAN-D4": 8.06, "B2GP-PLYP-D3(BJ)": 8.47, "CCSD(T)": 8.59}, "agreement": "They agree on its sign, and span 0.53 eV (6% of ωB97M-V's).", "of_which_eV": {"spin–orbit": 0.0}}, "adiabatic_ionisation_energy": {"eV": {"ωB97M-V": 7.9, "PBE0-D3(BJ)": 7.7, "r²SCAN-D4": 7.59, "B2GP-PLYP-D3(BJ)": 7.87, "CCSD(T)": 7.97}, "agreement": "They agree on its sign, and span 0.38 eV (5% of ωB97M-V's).", "of_which_eV": {"zero-point": -0.03, "spin–orbit": 0.0}}, "the_ion's_relaxation_from_the_neutral's_structure_in_ωB97M-V_eV": -0.66, "the_orbital_that_is_emptied_in_ωB97M-V": {"percent_on": {"N 2p": 83, "H 1s": 11}, "rms_radius_Å": 2.0, "without_that_electron_it_is_a": "doublet"}}, "attachment": {"notes": ["At the neutral's structure, AsH(NHMe)2⁻ isn't bound in these calculations, so no vertical affinity is given.", "No form of AsH(NHMe)2⁻ was found that holds its electron and lies less than 1 eV above AsH(NHMe)2, in ωB97X-D3(BJ) and without zero-point energy."]}, "breaking": {"a_threshold_is": "The least energy that an electron has to bring, for two parts at rest in their lowest forms. An ion can appear later than that, since no barrier or rate of breaking is calculated, and attachment happens only at the molecule's resonances, which aren't calculated either. A negative threshold means that the step gives out energy. To break a bond into neutrals or an ion pair, an electron usually has to excite the molecule first, which can take several eV more than the energy given. Only the breaks that are listed were calculated, and another, such as one within a ligand or the loss of H2 or HX, may need less.", "breaks": [{"parts": [{"species": "As(NHMe)2", "name": "bis(methylamido)arsenic", "spins": {"As(NHMe)2": "doublet", "As(NHMe)2⁺": "singlet", "As(NHMe)2⁻": "singlet"}, "in_ωB97M-V_eV": {"adiabatic ionisation energy": 5.87, "adiabatic electron affinity": 0.81}}, {"species": "H", "name": "hydrogen atom", "spins": {"H": "doublet", "H⁺": "singlet", "H⁻": "singlet"}, "in_ωB97M-V_eV": {"adiabatic ionisation energy": 13.45, "adiabatic electron affinity": 0.76}}], "thresholds": [{"bond dissociation energy at 0 K": "AsH(NHMe)2 → As(NHMe)2 + H", "eV": {"ωB97M-V": 2.92, "PBE0-D3(BJ)": 2.82, "r²SCAN-D4": 2.82, "B2GP-PLYP-D3(BJ)": 2.85, "CCSD(T)": 2.96}, "agreement": "They agree on its sign, and span 0.14 eV (5% of ωB97M-V's).", "of_which_eV": {"zero-point": -0.26, "spin–orbit": 0.0}}, {"dissociative ionisation": "e⁻ + AsH(NHMe)2 → As(NHMe)2⁺ + H + 2 e⁻", "eV": {"ωB97M-V": 8.79, "PBE0-D3(BJ)": 8.72, "r²SCAN-D4": 8.7, "B2GP-PLYP-D3(BJ)": 8.66, "CCSD(T)": 8.81}, "agreement": "They agree on its sign, and span 0.15 eV (2% of ωB97M-V's).", "of_which_eV": {"zero-point": -0.2, "spin–orbit": 0.0}, "dissociation_energy_of_AsH(NHMe)2⁺_into_these_in_ωB97M-V_eV": 0.89}, {"dissociative ionisation": "e⁻ + AsH(NHMe)2 → As(NHMe)2 + H⁺ + 2 e⁻", "eV": {"ωB97M-V": 16.38, "PBE0-D3(BJ)": 16.46, "r²SCAN-D4": 16.43, "B2GP-PLYP-D3(BJ)": 16.43, "CCSD(T)": 16.57}, "agreement": "They agree on its sign, and span 0.19 eV (1% of ωB97M-V's).", "of_which_eV": {"zero-point": -0.26, "spin–orbit": 0.0}, "dissociation_energy_of_AsH(NHMe)2⁺_into_these_in_ωB97M-V_eV": 8.48}, {"dissociative attachment": "e⁻ + AsH(NHMe)2 → As(NHMe)2⁻ + H", "eV": {"ωB97M-V": 2.11, "PBE0-D3(BJ)": 2.1, "r²SCAN-D4": 2.11, "B2GP-PLYP-D3(BJ)": 2.1, "CCSD(T)": 2.1}, "agreement": "They agree on its sign, and span 0.01 eV (0% of ωB97M-V's).", "of_which_eV": {"zero-point": -0.29, "spin–orbit": 0.0}}, {"dissociative attachment": "e⁻ + AsH(NHMe)2 → As(NHMe)2 + H⁻", "eV": {"ωB97M-V": 2.16, "PBE0-D3(BJ)": 2.24, "r²SCAN-D4": 2.14, "B2GP-PLYP-D3(BJ)": 2.34, "CCSD(T)": 2.24}, "agreement": "They agree on its sign, and span 0.20 eV (9% of ωB97M-V's).", "of_which_eV": {"zero-point": -0.26, "spin–orbit": 0.0}}, {"ion pair": "e⁻ + AsH(NHMe)2 → As(NHMe)2⁺ + H⁻ + e⁻", "eV": {"ωB97M-V": 8.03, "PBE0-D3(BJ)": 8.14, "r²SCAN-D4": 8.02, "B2GP-PLYP-D3(BJ)": 8.15, "CCSD(T)": 8.09}, "agreement": "They agree on its sign, and span 0.13 eV (2% of ωB97M-V's).", "of_which_eV": {"zero-point": -0.2, "spin–orbit": 0.0}}]}, {"parts": [{"species": "AsH(NHMe)", "name": "hydrido(methylamido)arsenic", "spins": {"AsH(NHMe)": "doublet", "AsH(NHMe)⁺": "singlet", "AsH(NHMe)⁻": "singlet"}, "in_ωB97M-V_eV": {"adiabatic ionisation energy": 7.01, "adiabatic electron affinity": 0.85}}, {"species": "NHMe", "name": "methylaminyl radical", "spins": {"NHMe": "doublet", "NHMe⁺": "singlet", "NHMe⁻": "singlet"}, "in_ωB97M-V_eV": {"adiabatic ionisation energy, to NHMe⁺ (rearranged)": 5.94, "adiabatic electron affinity": 0.39}, "notes": ["NHMe⁺ has 1 stretched or broken C–H bond (2.00 Å) and 1 new N–H contact at a bonding distance (1.02 Å).", "In the search's def2-SVP, the lowest form with the neutral's bonds is a triplet 3.9 eV higher, which may not be a minimum."]}], "thresholds": [{"bond dissociation energy at 0 K": "AsH(NHMe)2 → AsH(NHMe) + NHMe", "eV": {"ωB97M-V": 2.57, "PBE0-D3(BJ)": 2.47, "r²SCAN-D4": 2.33, "B2GP-PLYP-D3(BJ)": 2.57, "CCSD(T)": 2.64}, "agreement": "They agree on its sign, and span 0.31 eV (12% of ωB97M-V's).", "of_which_eV": {"zero-point": -0.2, "spin–orbit": 0.0}}, {"dissociative ionisation": "e⁻ + AsH(NHMe)2 → AsH(NHMe)⁺ + NHMe + 2 e⁻", "eV": {"ωB97M-V": 9.58, "PBE0-D3(BJ)": 9.56, "r²SCAN-D4": 9.43, "B2GP-PLYP-D3(BJ)": 9.52, "CCSD(T)": 9.59}, "agreement": "They agree on its sign, and span 0.16 eV (2% of ωB97M-V's).", "of_which_eV": {"zero-point": -0.14, "spin–orbit": 0.0}, "dissociation_energy_of_AsH(NHMe)2⁺_into_these_in_ωB97M-V_eV": 1.68}, {"dissociative ionisation": "e⁻ + AsH(NHMe)2 → AsH(NHMe) + NHMe⁺ (rearranged) + 2 e⁻", "eV": {"ωB97M-V": 8.52, "PBE0-D3(BJ)": 8.57, "r²SCAN-D4": 8.53, "B2GP-PLYP-D3(BJ)": 8.52, "CCSD(T)": 8.6}, "agreement": "They agree on its sign, and span 0.08 eV (1% of ωB97M-V's).", "of_which_eV": {"zero-point": -0.06, "spin–orbit": 0.0}, "dissociation_energy_of_AsH(NHMe)2⁺_into_these_in_ωB97M-V_eV": 0.62}, {"dissociative attachment": "e⁻ + AsH(NHMe)2 → AsH(NHMe)⁻ + NHMe", "eV": {"ωB97M-V": 1.73, "PBE0-D3(BJ)": 1.7, "r²SCAN-D4": 1.57, "B2GP-PLYP-D3(BJ)": 1.79, "CCSD(T)": 1.74}, "agreement": "They agree on its sign, and span 0.22 eV (13% of ωB97M-V's).", "of_which_eV": {"zero-point": -0.23, "spin–orbit": 0.0}}, {"dissociative attachment": "e⁻ + AsH(NHMe)2 → AsH(NHMe) + NHMe⁻", "eV": {"ωB97M-V": 2.19, "PBE0-D3(BJ)": 2.2, "r²SCAN-D4": 2.08, "B2GP-PLYP-D3(BJ)": 2.21, "CCSD(T)": 2.21}, "agreement": "They agree on its sign, and span 0.13 eV (6% of ωB97M-V's).", "of_which_eV": {"zero-point": -0.25, "spin–orbit": 0.0}}, {"ion pair": "e⁻ + AsH(NHMe)2 → AsH(NHMe)⁻ + NHMe⁺ (rearranged) + e⁻", "eV": {"ωB97M-V": 7.67, "PBE0-D3(BJ)": 7.8, "r²SCAN-D4": 7.76, "B2GP-PLYP-D3(BJ)": 7.74, "CCSD(T)": 7.7}, "agreement": "They agree on its sign, and span 0.13 eV (2% of ωB97M-V's).", "of_which_eV": {"zero-point": -0.08, "spin–orbit": 0.0}}]}], "notes": ["In ωB97M-V the lowest dissociative ionisation here is e⁻ + AsH(NHMe)2 → AsH(NHMe) + NHMe⁺ (rearranged) + 2 e⁻, at 8.52 eV. It's the lowest in the other methods too.", "Of the thresholds given, the lowest whose ion keeps its own bonds is e⁻ + AsH(NHMe)2 → As(NHMe)2⁺ + H + 2 e⁻, at 8.79 eV.", "In ωB97M-V the lowest dissociative attachment here is e⁻ + AsH(NHMe)2 → AsH(NHMe)⁻ + NHMe, at 1.73 eV. It's the lowest in the other methods too."]}, "structures": [{"species": "AsH(NHMe)2", "spin": "singlet", "in_ωB97X-D3(BJ)": {"parts": [{"part": "As", "count": 1, "Hirshfeld_charge_e": 0.24}, {"part": "H", "count": 1, "distances_Å": {"As–H": 1.523}, "Hirshfeld_charge_e": -0.03}, {"part": "NHMe", "count": 2, "distances_Å": {"As–N": 1.843}, "Hirshfeld_charge_e": -0.11}], "angles_degrees": {"H–As–N": [93, 94], "N–As–N": [106]}, "zero_point_energy_eV": 3.214, "atoms_Å": "As 0.000 0.000 0.000; H -0.542 -1.285 0.613; C -0.692 0.901 2.626; N -0.879 1.091 1.197; H -1.369 1.560 3.194; H 0.341 1.093 2.978; H -0.946 -0.139 2.889; H -0.831 2.063 0.921; C 2.634 0.817 0.512; N 1.688 -0.275 0.693; H 2.613 1.144 -0.540; H 3.660 0.480 0.731; H 2.426 1.706 1.140; H 1.698 -0.638 1.637"}}, {"species": "AsH(NHMe)2⁺", "spin": "doublet", "⟨S²⟩_in_ωB97M-V": 0.76, "starts_relaxed": {"by the learned potential": 26, "by DFT": 3}, "in_ωB97X-D3(BJ)": {"parts": [{"part": "As", "count": 1, "Hirshfeld_charge_e": 0.48, "Hirshfeld_spin": 0.27}, {"part": "H", "count": 1, "distances_Å": {"As–H": 1.518}, "Hirshfeld_charge_e": 0.04, "Hirshfeld_spin": 0.05}, {"part": "NHMe", "count": 1, "distances_Å": {"As–N": 1.775}, "Hirshfeld_charge_e": 0.12, "Hirshfeld_spin": 0.07}, {"part": "NHMe", "count": 1, "distances_Å": {"As–N": 1.844}, "Hirshfeld_charge_e": 0.35, "Hirshfeld_spin": 0.61}], "angles_degrees": {"H–As–N": [95, 105], "N–As–N": [102]}, "zero_point_energy_eV": 3.184, "atoms_Å": "As 0.000 0.000 0.000; H 1.181 0.943 -0.138; C 1.424 -1.209 -2.145; N 0.210 -1.175 -1.315; H 1.514 -0.334 -2.808; H 1.399 -2.118 -2.763; H 2.309 -1.265 -1.496; H -0.649 -1.412 -1.792; C 0.452 -2.325 1.699; N 0.679 -0.916 1.450; H 1.318 -2.723 2.253; H -0.447 -2.474 2.323; H 0.336 -2.852 0.744; H 0.867 -0.354 2.280"}}], "run_times": ["ωB97X-D3(BJ) relaxations of a neutral species, with its vibrations, and its single points in four functionals and with spin–orbit coupling, and its ions at that structure, its Hartree–Fock orbitals and its dipole in small fields, in PySCF, 5 runs (1 to 14 atoms): 6 to 869 s each on 4 vCPUs (AMD EPYC, Intel Xeon).", "CCSD(T) in a quadruple-zeta basis, in PySCF, 9 runs (13 to 14 atoms): 136 to 982 s each on 8 vCPUs (AMD EPYC, Intel Xeon).", "search over the ions' shapes, conformers and spins, with the learned potential OrbMol-v2, 4 runs (6 to 14 atoms): 37 to 78 s each on 4 vCPUs (AMD EPYC).", "ωB97X-D3(BJ) relaxations of a cation, with its vibrations, and its single points in four functionals and with spin–orbit coupling, in PySCF, 5 runs (1 to 14 atoms): 4 to 1,097 s each on 4 vCPUs (AMD EPYC, Intel Xeon).", "ωB97X-D3(BJ) relaxations of an anion, in PySCF (14 atoms): 378 s on 4 vCPUs (AMD EPYC).", "ωB97X-D3(BJ) relaxations of an anion, with its vibrations, and its single points in four functionals and with spin–orbit coupling, in PySCF, 4 runs (1 to 13 atoms): 4 to 852 s each on 4 vCPUs (AMD EPYC).", "CCSD(T) in a quadruple-zeta basis, in PySCF, 9 runs (1 to 8 atoms): 4 to 238 s each on 4 vCPUs (AMD EPYC).", "search over shapes, conformers and spins, with the learned potential OrbMol-v2 (8 atoms): 21 s on 4 vCPUs (AMD EPYC)."]}